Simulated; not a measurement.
{"formula": "Bi2O3", "space_group": "P2_1/c", "property": "point defect", "of": {"defect": "Zr on Bi's site", "site": ["Bi", "4e", 0.4588, 0.5418, 0.723]}, "method": {"name": "r²SCAN supercell at one k-point, searched from several starting structures in PBEsol, corrected for its size, and set against HSE06's band edges", "program": "VASP 6.6.1, with our DFT code for the band edges and the permittivity, and pydefect 0.10.1 for the correction", "known_error": "Twenty donors' levels were 0.15 eV from measured ones on average, but the seven deeper than 0.1 eV were 0.4 off and the worst 1.4; formation energies were 0.5 eV off for Schottky and Frenkel pairs, nearly all in halides, and a like calculation of neutral oxygen vacancies was 0.8 eV off."}, "notes": ["Charges from +1 to −1 were calculated, in a supercell of 60 atoms whose images lie 10.1 Å apart. There, at one mean-value k-point, away from Γ, VASP relaxed eleven defect structures with PBEsol, and then, with r²SCAN, the best at each charge that the defect held. A relaxation stops, often at its first step in the second functional, once it is predicted to gain under 4 meV more in the first or 8 meV in the second, and that gain is counted. One that runs out of steps may have up to 50 meV left. The size correction (after Kumagai and Oba) uses a static permittivity of 22 to 42 by axis. Of two sites it is on the one that is lowest at a charge of +1, by 0.11 eV in PBEsol. Its other charges were started only there, and on another site its levels may differ.", "Where Zr has a partly filled d or f shell, its levels are less sure, since r²SCAN misplaces such a shell.", "Places off the site weren't searched at a charge of +1, and so small an ion may lie lower at one. Only the nearest neighbours are listed, so longer bonds may be left out. In such a compound of Bi, HSE06's gap may be too wide as well as too narrow, and the levels' depths err with it. The edges' error also passes into the formation energies of charged states, and of those with a shallow or localised carrier.", "The remaining notes are on the crystal's structure and ground state.", "With spin–orbit coupling a gap in r²SCAN is usually too narrow, so it needn't be nearer the real one than the gap without."], "structure": {"cell": {"a": 5.869, "b": 8.224, "c": 7.514, "beta": 112.92}, "sites": [["Bi", "4e", 0.0239, 0.1822, 0.3624], ["Bi", "4e", 0.4588, 0.5418, 0.723], ["O", "4e", 0.2321, 0.5287, 0.991], ["O", "4e", 0.265, 0.5478, 0.373], ["O", "4e", 0.2771, 0.1964, 0.2086]], "relaxed_in": "r²SCAN", "starting_structure": "a measured one from the Crystallography Open Database"}, "values": {"host_band_gap_eV": 3.37, "stable_charges": [1, -1], "further_charges_may_be_stable": true, "transition_levels": [{"charges": "+1/-1", "above_valence_band_eV": 2.74, "below_conduction_band_eV": 0.63}], "formation_energy_with_fermi_level_at_valence_band_top_eV": {"+1": -0.83, "0": 1.91, "-1": 4.65}, "formation_energy_with_fermi_level_in_mid_gap_eV": 0.85, "growth_for_these_energies": {"favours_the_defect": "most", "chemical_potentials_from_elements_at_0_K_eV": {"Zr": -6.95, "Bi": 0.0}, "in_equilibrium_with": ["elemental Bi", "solid ZrO₂ from the Materials Project"]}, "capture_of_a_carrier": {"charge_before": -1, "captures": "hole", "zero_phonon_line_eV": 2.73, "relaxation_energy_eV": 1.37, "mean_phonon_energy_meV": 24, "huang_rhys_factor": 56.2, "classical_barrier_to_nonradiative_capture_eV": 0.34, "emission_peak_if_radiative_eV": 1.36, "emission_width_at_300_K_eV": 0.65}}, "ground_state": {"method": "r²SCAN", "program": "our DFT code", "energy_above_hull_meV_per_atom": 0, "magnetic_order": "none"}, "notes_on_the_results": {"notes": ["Aligned by the mean electrostatic potential, HSE06's valence-band top lies 0.45 eV below r²SCAN's, and its conduction-band bottom 0.18 eV above r²SCAN's, whose gap is 2.74 eV with the supercell's settings. These values leave out spin–orbit coupling, which narrows the ground state's gap by 0.28 eV. Unless it is said below, a deep level stays put while those edges move, so its depth changes by that edge's shift.", "The level (+1/−1) takes more than one electron at once, but there the charge 0 lies 0.01 eV higher, so near that a negative U isn't shown.", "At a charge of +1, it has 5 O at 2.00 to 2.22 Å, where Bi had 5 O at 2.15 to 2.59 Å. At a charge of −1, it has 6 O at 2.01 to 2.26 Å, where Bi had 5 O at 2.15 to 2.59 Å, and one O atom has moved 1.5 Å off its site.", "At a charge of −1 the defect can capture a hole from the valence-band top, which frees 2.73 eV. The atoms then move, by 11.9 amu^½ Å in mass-weighted distance, and give 1.37 eV to phonons, so the emission peaks at 1.36 eV. Of that relaxation, 0.20 eV is the correction for the cell's size, mostly for the ions' polarisation beyond it. The motion and its forces are only those within the cell. By the forces that set off that motion, the phonons' mean energy is 24 meV, and so the Huang–Rhys factor is 56. That makes the band 0.43 eV wide at half its height in the cold, and 0.65 eV at 300 K. The two states' parabolas cross 0.34 eV up, which is the classical barrier to capture without light. Any error in HSE06's gap passes into these energies. This capture is at the level (0/−1), 2.73 eV above the valence-band top and 0.64 eV below the conduction-band bottom. That isn't among the levels above, since the state at a charge of 0 misses being stable by 0.01 eV where it comes nearest. In that state, with one unpaired electron and 46% of the atoms' spin on one Bi, it has 6 O at 2.01 to 2.37 Å, where Bi had 5 O at 2.15 to 2.59 Å, and one O atom has moved 1.1 Å towards the defect's site. Stiff modes rule the phonons' mean energy, so the Huang–Rhys factor is a lower bound. In our tests in GaN, this method's emission peaks were 0.15 to 0.9 eV too low.", "O₂ is taken as no richer than at 1000 K and 1 bar, and all else is at 0 K. With the Fermi level less than 0.83 eV above the valence-band top its energy is below zero, so it would form until it had pushed the Fermi level back.", "The remaining notes are on the crystal's structure and ground state.", "Without spin–orbit coupling, a wide gap in r²SCAN of an oxide of Bi is typically within about 10% of the measured edge of absorption."]}, "run_times": {"this_property": ["Our DFT code, r²SCAN single point (20 atoms, 36 k-points): 8 s on 4 vCPUs (Intel Xeon).", "Our DFT code, HSE06 single point with band energies (20 atoms, 36 k-points, bands at 4 k-points): 87 s on 16 vCPUs (AMD EPYC).", "Our DFT code, r²SCAN single point with band energies (20 atoms, 60 k-points, bands at 4 k-points): 14 s on 4 vCPUs (Intel Xeon).", "Our DFT code, r²SCAN DFPT Γ-point phonons, permittivity and Born charges with their ground state (20 atoms, 48 k-points, 48-point k-mesh for the density and further k-points of its own for the field's response): 55 s on 16 vCPUs (AMD EPYC).", "pydefect, finite-size charge corrections, 18 runs: 2 to 3 s each on 4 vCPUs (AMD EPYC), summing to 47 s.", "Its runs, timed or not, include those on the perfect crystal, and any on an element, but not those behind its hull of competing phases."]}}